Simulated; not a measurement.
{"formula": "RbCrP2Se4S3", "space_group": "C2", "property": "refractive index and optical absorption", "method": {"name": "r²SCAN+rVV10 by independent particles, moved to HSE06's gap, without excitons, local fields, phonons or spin–orbit coupling", "program": "dft", "known_error": "We have no test on magnets, and in our tests on 54 other crystals with direct gaps over 1.2 eV, it missed the refractive index measured below the gap by 3% on average."}, "notes": ["In a magnet one shift for all transitions is crude, and those within an ion's own shell, which colour many such crystals, are missing.", "HSE06 can open a false gap in a magnetic chalcogenide, pnictide or intermetallic compound of V, Cr, Fe, Co or Ni that is really a metal, or make a real gap far too wide: in one of our tests three times the measured one.", "The onsets share the error of HSE06's gap. In our tests on 44 magnetic insulators of 3d metals, HSE06 missed the measured gap, mostly an edge of absorption, by 0.7 eV on average, and was usually too wide.", "The remaining notes are on the crystal's structure and ground state.", "Without a U, the gap in r²SCAN+rVV10 of a compound with moments on an open d shell can be several times too narrow.", "r²SCAN+rVV10 can choose the wrong magnetic order, or give one to a crystal that really has none."], "structure": {"cell": {"a": 8.738, "b": 9.989, "c": 6.547, "beta": 98.8}, "sites": [["Rb", "2a", 0, 0, 0], ["Cr", "2b", 0, 0.5407, 0.5], ["P", "4c", 0.2009, 0.1899, 0.5758], ["Se", "4c", 0.1454, 0.3668, 0.7441], ["Se", "4c", 0.184, 0.7141, 0.6947], ["S", "2b", 0, 0.0648, 0.5], ["S", "4c", 0.1611, 0.5641, 0.2352]], "relaxed_in": "r²SCAN+rVV10", "starting_structure": "a calculated one from the Open Quantum Materials Database"}, "values": {"refractive_index_at_long_wavelengths": 2.42, "electronic_permittivity": 5.85, "refractive_index_at_589_nm": 2.62, "refractive_index_at_589_nm_by_polarisation": {"nearly perpendicular to the ab plane": 2.46, "along b": 2.69, "at 3° from a": 2.7}, "birefringence_at_long_wavelengths": 0.165, "birefringence_at_589_nm": 0.238, "abbe_number": null, "onset_of_direct_absorption_at_1_per_μm_eV": 2.7, "onset_above_band_gap_eV": 0.02, "onset_of_direct_absorption_at_10_per_μm_eV": 2.98, "direct_absorption_at_589_nm_per_μm": 0, "efficiency_of_an_ideal_solar_cell_0.5_μm_thick_by_direct_absorption_percent": 8.5}, "ground_state": {"method": "r²SCAN+rVV10", "program": "dft", "energy_above_hull_meV_per_atom": 1, "magnetic_order": "antiferromagnetic"}, "notes_on_the_results": {"notes": ["Every transition is moved up by 0.73 eV, which makes the least direct gap 2.69 eV, as in HSE06. That is also its band gap, to within 0.02 eV.", "The transition across r²SCAN+rVV10's least direct gap is weak: its Kane energy 2|p|²/m is 0.13 eV, as a mean over polarisations. The first transition at that point whose mean Kane energy is 1 eV or more lies 1.01 eV higher.", "Some polarisation reaches 1 per μm at 2.69 eV, and at 2.85 eV all of them do, a spread of 0.16 eV. The first polarisation lies along b and the last at 18° from c, 90° apart.", "Up to 10 eV, the mean ε₂, smoothed by 0.1 eV, has peaks of 6.4 at 4.6 eV and 5.7 at 9.5 eV.", "The mean index rises by 0.2278 from 656 to 486 nm, for an Abbe number of 7.1, which doesn't count, since the crystal absorbs at or near those wavelengths.", "Sunlight (AM1.5G) offers 4.2 mA/cm² above the band gap of 2.68 eV, of which a film 500 nm thick on a mirror, with no reflection at its front, absorbs 3.9. With only the radiative loss of a perfect absorber with that gap, a film's efficiency would be 8.5%."]}, "run_times": {"this_property": ["HSE06 single point with band energies (22 atoms, 16 k-points, bands at 5 k-points, spin-polarised): 95 s on 32 vCPUs (Intel Xeon).", "r²SCAN+rVV10 single point with independent-particle optics (22 atoms, 72 k-points, 227 bands, k·p interpolation between the k-points, spin-polarised): 6.3 min on 16 vCPUs (Intel Xeon).", "r²SCAN+rVV10 single point with independent-particle optics (22 atoms, 72 k-points, 1 k-point for the optics, 49 empty bands, spin-polarised): 3.1 min on 16 vCPUs (Intel Xeon).", "Together these used 3.4 vCPU-hours."]}}